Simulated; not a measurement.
{"formula": "CeSI", "space_group": "Pbca", "property": "a calculation that gave no result", "of": {"calculation": "harmonic phonons", "settings": {"functional": "r2SCAN", "listed": true}}, "method": {"name": "harmonic phonons, for the crystal as relaxed in r²SCAN+rVV10", "program": "dft"}, "notes": ["The remaining notes are on the crystal's structure and ground state.", "A real form can lie above another if it is made at high pressure or temperature. DFT can also misrank two forms, as r²SCAN puts rutile above anatase, and hcp Co above bcc.", "r²SCAN leaves the 4f electron of trivalent Ce at the Fermi level, which can make an insulator a metal. A partly filled 4f shell has several states in r²SCAN, and a calculation can end in one that is up to 0.1 eV per atom above the lowest.", "r²SCAN+rVV10 can choose the wrong magnetic order, or give one to a crystal that really has none."], "caution": "The crystal's structure or ground state is in some doubt; see the notes after the results.", "structure": {"cell": {"a": 7.041, "b": 14.353, "c": 7.34}, "sites": [["Ce", "8c", 0.2425, 0.0839, 0.0289], ["S", "8c", -0.0004, 0.5242, 0.7576], ["I", "8c", 0.1835, 0.6989, 0.4072]], "relaxed_in": "r²SCAN+rVV10", "starting_structure": "a measured one from the Crystallography Open Database"}, "ground_state": {"method": "r²SCAN+rVV10", "program": "dft", "energy_above_hull_meV_per_atom": 6, "magnetic_order": "ferromagnetic", "kind_of_order_is_decided_in_this_method": false}, "notes_on_the_results": {"notes": ["No spectrum is given, since one of its calculations didn't finish.", "The remaining notes are on the crystal's structure and ground state.", "The crystal lies 6 meV per atom above another structure of this formula, one built by analogy with a form of SmSI, in space group R-3m.", "The magnetic order is undecided, since the lowest states are too close to rank with confidence.", "Beside the open 4f shell of trivalent Ce, the gap in r²SCAN+rVV10 usually opens at the 4f levels, and one of this size was typically a third of HSE06's in our tests."]}, "run_times": {"this_calculation": ["r²SCAN+rVV10 single point (24 atoms, 64 k-points, spin-polarised): 60 min on 16 vCPUs (AMD EPYC).", "r²SCAN+rVV10 single point (24 atoms, 64 k-points, spin-polarised): 2.4 h on 32 vCPUs (Intel Xeon).", "r²SCAN+rVV10 single point, with its SCF unconverged, 28 runs (spin-polarised): from 29 min (24 atoms, 64 k-points) to 4.8 h (48 atoms, 32 k-points) on 16 vCPUs, summing to 67 h.", "r²SCAN+rVV10 single point, unfinished (48 atoms, 32 k-points, spin-polarised): 5.0 h on 16 vCPUs (Intel Xeon).", "Together these used 1238 vCPU-hours."]}}